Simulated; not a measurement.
{"formula": "Sc4PdAg3", "space_group": "P4/mmm", "property": "surface energy and work function", "of": {"face": "(1 0 0)", "terminations": ["2 Ag (out of PdAg3), with 4 Sc at 1.69 Å beneath it as cut", "PdAg (out of PdAg3), with 4 Sc at 1.69 Å beneath it as cut"]}, "method": {"name": "r²SCAN on a slab", "program": "dft", "known_error": "In our r²SCAN tests, work functions were 0.2 eV too low on average and up to 0.7 (37 faces of 16 crystals), and five elements' mean surface energies within 21% of measurement; compounds' are untested."}, "notes": ["The surface stress is rough: in our test on one face of a metal, it went from 0.8 to 1.9 N/m with the mesh and the thickness.", "The cut shares one plane's atoms unevenly between the two sides, and a face that ends in a whole plane can have very different values.", "The cut breaks 26.1 Sc–Ag (2.94 to 2.96 Å), 8.7 Ag–Ag (3.37 to 3.47 Å), 8.7 Sc–Pd (2.87 Å), 8.7 Sc–Sc (3.37 Å), 2.2 Pd–Ag (3.36 Å) and 2.2 Pd–Pd (3.37 Å) bonds per nm², for the two new faces together.", "The slab's two sides differ, so its energy and stress are their means, and any pair of numbers is in the order of the terminations.", "The slab is bare and stoichiometric. A learned potential (PET-OMat) chose its cut and starting positions, from which r²SCAN relaxed it, with its middle held. A reconstruction may have been missed, and no other thickness was tried."], "structure": {"cell": {"a": 3.371, "c": 13.652}, "sites": [["Sc", "2g", 0, 0, 0.1168], ["Sc", "2g", 0, 0, 0.3724], ["Pd", "1c", 0.5, 0.5, 0], ["Ag", "1d", 0.5, 0.5, 0.5], ["Ag", "2h", 0.5, 0.5, 0.246]], "relaxed_in": "r²SCAN", "starting_structure": "a calculated one from the Alexandria database", "slab": {"atoms": 32, "thickness_A": 13.5, "surface_cell": {"a": 3.37, "b": 13.65, "gamma": 90.0}}}, "values": {"mean_surface_energy_J_per_m2": 1.45, "work_function_eV": [3.78, 3.88], "mean_tensile_surface_stress_averaged_over_directions_N_per_m": 1.1, "outer_atoms_move_out_from_slab_middle_A": [{"Ag": 0.02}, {"Pd": -0.35, "Ag": 0.0}]}, "ground_state": {"method": "r²SCAN", "program": "dft", "energy_above_hull_meV_per_atom": 3, "magnetic_order": "none"}, "notes_on_the_results": {"notes": ["Another cut of this face gives 1.46 J/m², as the mean of its two sides.", "Another cut of this face gives 1.57 J/m²."]}, "run_times": {"this_property": ["The learned potential PET-OMat, first guess at the structure, which DFT may not use (8 atoms): 9 s on 4 vCPUs (AMD EPYC).", "The learned potential PET-OMat, screening and relaxations of candidate slabs, 3 runs (at most 112 atoms): from 24 s (1 face) to 2.8 min (15 faces) on 16 vCPUs (Intel Xeon), summing to 4.0 min.", "r²SCAN relaxation in a fixed cell, 4 runs (cell with vacuum): from 27 s (40 atoms, 24 k-points, 4 steps) to 2.2 min (32 atoms, 33 k-points, 4 steps) on 16 vCPUs, summing to 5.4 min.", "r²SCAN relaxation in a fixed cell (8 atoms, 121 k-points, cell with vacuum, 5 steps): 58 s on 4 vCPUs (Intel Xeon).", "r²SCAN single point, 4 runs (cell with vacuum): from 74 s to 3.6 min (both of those: 32 atoms, 68 k-points) on 16 vCPUs (Intel Xeon), summing to 8.8 min.", "r²SCAN single point, 4 runs (8 atoms): from 39 s (1,445 k-points) to 1.7 min (1,344 k-points) on 4 vCPUs (Intel Xeon), summing to 4.0 min.", "Together these used 5.2 vCPU-hours.", "These runs were for 5 cuts of its faces together."]}}